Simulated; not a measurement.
{"formula": "Tl2AgMnBr6", "space_group": "C2/m", "property": "plasma frequency and Fermi velocity", "method": {"name": "r²SCAN+U+rVV10 (U = 1.7 eV on Mn)", "program": "The DFT code and BoltzTraP2 26.3.1", "known_error": "In our tests on 28 metals, its plasma frequencies missed the measured ones by 13% in the median and were mostly too high, most of all in the magnets Fe and FeSn, at 1.7 and 2.6 times the measured."}, "notes": ["BoltzTraP2 interpolated the bands from 531 irreducible k-points. The sums over the Fermi surface are at 300 K, without spin–orbit coupling. The plasma frequency is Drude's, unscreened. All electrons are taken to have one mean free path λ, which isn't calculated. Correlations that make electrons heavier are left out.", "These figures depend on the U, and this method can leave a real Mott insulator metallic.", "These are the figures of the magnetic order that is given, and can change much with that order.", "The remaining notes are on the crystal's structure and ground state.", "r²SCAN+U+rVV10 can choose the wrong magnetic order, or give one to a crystal that really has none."], "caution": "The crystal's structure or ground state is in some doubt; see the notes after the results.", "values": {"plasma_frequency_eV": 1.62, "rms_fermi_velocity_1e5_m_per_s": 4.52, "resistivity_times_mean_free_path_1e-16_ohm_m2": 92.8, "lowest_plasma_frequency_eV": 1.38, "highest_plasma_frequency_eV": 1.78, "resistivity_times_mean_free_path_along_best_axis_1e-16_ohm_m2": 78.9, "resistivity_times_mean_free_path_along_worst_axis_1e-16_ohm_m2": 126, "spin_polarisation_of_current_percent": 100}, "structure": {"cell": {"a": 12.706, "b": 7.374, "c": 7.601, "beta": 125.64}, "sites": [["Tl", "4i", 0.2482, 0, 0.7397], ["Ag", "2a", 0, 0, 0], ["Mn", "2d", 0, 0.5, 0.5], ["Br", "4i", 0.253, 0, 0.1823], ["Br", "8j", 0.0382, 0.2551, 0.2988]], "relaxed_in": "r²SCAN+U+rVV10 (U = 1.7 eV on Mn)", "starting_structure": "a calculated one from the Open Quantum Materials Database"}, "ground_state": {"method": "r²SCAN+U+rVV10", "program": "dft", "energy_above_hull_meV_per_atom": 33, "magnetic_order": "ferromagnetic"}, "notes_on_the_results": {"notes": ["The plasma frequency is 1.78 eV along b, 1.67 along c and 1.38 normal to the bc plane, with a root mean square of 1.62.", "The resistivity times λ is 78.9 × 10⁻¹⁶ Ω m² along b, 85.4 at 2° from c and 126 at 2° from the normal to the bc plane, with a harmonic mean of 92.8.", "The mean plasma frequency is 1.62 eV for the majority spin and 0.00 eV for the minority spin, which add in squares. In these sums the two spins have 0.14 and 0.00 states per eV and atom. With one relaxation time, the current's spin polarisation is 100%, in favour of the majority spin.", "The remaining notes are on the crystal's structure and ground state.", "The crystal comes out as a metal with its U, which suits insulators: a U favours moments, and an order of charges or orbitals that would open a gap can be missed."]}, "run_times": {"this_property": ["r²SCAN+U+rVV10 single point with band energies, 5 runs (10 atoms, 300 k-points, spin-polarised): from 21 s (bands at 82 k-points) to 84 s (bands at 531 k-points) on 16 vCPUs (Intel Xeon), summing to 3.9 min.", "BoltzTraP2, band interpolation and Boltzmann transport, 3 runs (10 atoms, 4 bands): from 3 s (82 irreducible k-points) to 3 s (531 irreducible k-points) on 4 vCPUs (Intel Xeon), summing to 9 s.", "Together these used 64 vCPU-minutes."]}}